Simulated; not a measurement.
{"formula": "MnFe2AlC", "space_group": "C2/m", "property": "electric field gradients and quadrupole couplings", "method": {"name": "r²SCAN", "program": "dft", "known_error": "In our tests on 74 crystals, none a known magnet or with a U, 83 quadrupole couplings lay typically 10% from the measured ones, but small ones can be far off, and in four salts with nearly degenerate d orbitals Fe's Mössbauer splittings were mostly 1.6 to 3 times too large."}, "notes": ["The gradients are for atoms at rest. Vzz is the tensor's principal value of largest size. A coupling is the size of eQVzz/h, for the isotope's tabulated quadrupole moment Q (Stone, IAEA, INDC(NDS)-0833, 2021).", "The gradients are those of the magnetic state, whose order, uneven filling of the orbitals or slight distortion can give a site a gradient or an asymmetry that the structure's symmetry forbids. Where it makes a site's atoms differ, the largest is given. An NQR line leaves out the hyperfine field of that order, which would split it.", "The remaining notes are on the crystal's structure and ground state.", "r²SCAN puts the magnetic metals Cr, Fe and Co too low in energy beside many of their compounds, so one that has been made can seem unstable, most of all where that element is among its competing phases.", "r²SCAN can give a metal moments that are too large, or that the real one lacks, and can choose the wrong order."], "caution": "Some of these results are doubtful; see the notes after them.", "values": {"sites": {"Mn": {"Vzz_1e21_V_per_m2": -10.8, "asymmetry": 0.25, "isotope": "55Mn", "quadrupole_coupling_size_MHz": 85.9, "highest_NQR_line_MHz": 25.5}, "Fe": {"Vzz_1e21_V_per_m2": -9.04, "asymmetry": 0.35}, "Al": {"Vzz_1e21_V_per_m2": -0.93, "asymmetry": 0.55, "Vzz_axis": "along b (towards a neighbouring Mn)", "isotope": "27Al", "quadrupole_coupling_size_MHz": 3.29, "highest_NQR_line_MHz": 0.937}, "C": {"Vzz_1e21_V_per_m2": 0.27, "asymmetry": 0.76}}}, "structure": {"cell": {"a": 5.59, "b": 5.281, "c": 3.909, "beta": 92.58}, "sites": [["Mn", "2a", 0, 0, 0], ["Fe", "4f", 0.25, 0.25, 0.5], ["Al", "2b", 0, 0.5, 0], ["C", "2c", 0, 0, 0.5]], "relaxed_in": "r²SCAN", "starting_structure": "a calculated one from the Open Quantum Materials Database"}, "ground_state": {"method": "r²SCAN", "program": "dft", "energy_above_hull_meV_per_atom": 77, "magnetic_order": "antiferromagnetic"}, "notes_on_the_results": {"notes": ["By Löwdin's projections, Al's p orbital along the axis of Vzz holds 0.90 electrons, and the two across it 0.88 each on average. These counts move charge from anions to cations, so they compare only between sites with like neighbours, and to about 0.03 electron. In our tests an imbalance of under 0.2 electron followed the gradient poorly.", "At Mn, Fe and C, a coarser mesh of k-points may change the gradient by up to a quarter, or by 0.04 × 10²¹ V/m² where it is small.", "The remaining notes are on the crystal's structure and ground state.", "The crystal's relaxation began in space group P4/mmm with 5 atoms in the primitive cell, and didn't keep that symmetry.", "Against the structure on which the magnetic orders were first compared, the lowest one's relaxation strains the crystal by up to 5.1%."]}, "run_times": {"this_property": ["r²SCAN single point with electric field gradients, 2 runs (10 atoms, spin-polarised): 77 s (1,536 k-points) and 5.0 min (3,840 k-points) on 16 vCPUs (AMD EPYC).", "r²SCAN single point (10 atoms, 800 k-points, spin-polarised): 55 s on 16 vCPUs (AMD EPYC).", "Together these used 1.9 vCPU-hours."]}}